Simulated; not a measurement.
{"formula": "ZrMnAl2", "space_group": "Cmcm", "property": "optical response and colour of a metal", "method": {"name": "r²SCAN", "program": "dft", "known_error": "In our tests on 21 metals, its reflectance near 633 nm missed the measured one by 4 percentage points in the median, but by 19 to 28 in copper, TiN and AuAl₂, and in an earlier test by 38 in VN."}, "notes": ["The spectrum is that of independent particles, without local fields or spin–orbit coupling. The free electrons' damping isn't calculated, but taken as 0.1 eV. The transitions between bands are smeared by 0.1 eV, and their lifetimes, which would smooth peaks and dips, are left out.", "A reflectance is a flat surface's at normal incidence, and the colour is that of its mirror reflection in daylight. They and ε are means over polarisations. The film is free-standing and has that mean ε, and the sunlight is AM1.5G. The sphere is far smaller than the wavelength, and a value for a range is a mean over photon energy.", "These are the figures of the magnetic order that is given, and can change much with that order. The plasma energy and colour can be far off if the moments are false.", "The lowest plasmon is taken as the first energy at which ε₁ rises through zero with an ε₂ under 2, or under 5 if that zero is sharp. The strongest peak of energy loss can lie far higher. Over 8 eV ε₁ often grazes zero, so the plasmon can be many eV wide, and another zero could have counted. Its energy hasn't been tested against measurement.", "The remaining notes are on the crystal's structure and ground state.", "r²SCAN can give a metal moments that are too large, or that the real one lacks, and can choose the wrong order."], "structure": {"cell": {"a": 4.182, "b": 9.891, "c": 6.565}, "sites": [["Zr", "4c", 0, 0.0752, 0.25], ["Mn", "4c", 0, 0.7915, 0.25], ["Al", "8f", 0, 0.3691, 0.0528]], "relaxed_in": "r²SCAN", "starting_structure": "a calculated one from the Alexandria database"}, "values": {"unscreened_plasma_energy_of_free_electrons_eV": 3.08, "least_unscreened_plasma_energy_over_polarisations_eV": 2.7, "polarisation_of_plasmon_and_onset": "along b", "lowest_plasmon_eV": 16.54, "interband_onset_eV": null, "reflectance_percent": {"450 nm": 52, "550 nm": 52, "633 nm": 54, "650 nm": 55}, "permittivity_at_633_nm": {"ε1": 1.8, "ε2": 23}, "interband_ε2": {"0.5 eV": 27, "0.75 eV": 26, "1 eV": 30, "1.25 eV": 32, "1.5 eV": 30, "2 eV": 23, "3 eV": 13, "5 eV": 11}, "colour_CIELAB": {"L*": 78, "a*": 1, "b*": 1, "C*": 1}, "sunlight_absorbed_by_an_opaque_piece_percent": 45, "daylight_through_a_10_nm_film_percent": 22, "width_of_hyperbolic_range_eV": 0.0, "absorption_of_a_small_sphere_in_water_um2_per_um3": {"400 to 700 nm": 14, "700 to 1350 nm": 4.1}, "mean_interband_ε2_from_800_to_2500_nm": 29}, "ground_state": {"method": "r²SCAN", "program": "dft", "energy_above_hull_meV_per_atom": 70, "magnetic_order": "ferromagnetic"}, "notes_on_the_results": {"notes": ["The free electrons' plasma energy is 3.08 eV (3.1 along a, 3.4 along b and 2.7 along c). The plasmon is given for light polarised along b, where the crystal conducts best. That polarisation's ε₁ first rises through zero at 0.64 eV, but with an ε₂ of 32 that is too damped to count as a plasmon. The lowest zero that is sharp, or has little loss, is the plasmon at 16.54 eV.", "Up to 8 eV, the mean ε₂ of the transitions between bands has a local peak of 33 at 1.2 eV. For light polarised along b, the ε₂ of the transitions between bands is already over 1 at 0.3 eV, the lowest energy that is looked at, so no onset is given. A clear window, in which it stays under 1 just above the plasmon, is looked for only where the plasmon lies under 5 eV.", "At 633 nm, by axis, ε is 3.5 + 19i along a, −0.42 + 29i along b and 2.4 + 21i along c. Depending on the polarisation, it reflects 50% along a, 60% along b and 53% along c, a contrast of 10 points.", "The absorption of a small sphere of it in water has no strong, clear peak between 0.5 and 5 eV, but rises to 45 μm² per μm³ by 5 eV. The sphere's plasmon needs ε₁ near −3.5 and a small ε₂.", "From 1.93 eV to 4.10 eV, ε₁ is negative for one polarisation and positive for another, and that is the widest of several such stretches. But to count as hyperbolic it has to be larger in size than ε₂ in both, and no such range is 0.05 eV wide. Within that stretch it comes nearest at 3.04 eV, where ε is 3.8 + 13i along a, −3.4 + 11i along b and −3.0 + 14i along c."]}, "run_times": {"this_property": ["r²SCAN single point with independent-particle optics (8 atoms, 750 k-points, 99 bands, k·p interpolation between the k-points, spin-polarised): 1.8 min on 16 vCPUs (Intel Xeon)."]}}